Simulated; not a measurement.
{"formula": "YbMn(PO4)2", "space_group": "P-1", "property": "magnetic ground state among collinear orders", "method": {"name": "r²SCAN+U (U = 1.7 eV on Mn)", "program": "dft", "known_error": "On oxides and halides with a U in our tests, it told rightly whether a magnet has a net moment or is an antiferromagnet in 158 of 184, missed measured ordered moments by 0.3 μB on average, and gave an order to 10 of 11 that really have none."}, "notes": ["The moments are spins alone, and a site's is that within a sphere whose radius is about 0.4 of its atom's shortest bond.", "A label such as O2 counts that element's sites, in the structure's order.", "The values with spin–orbit coupling rest on a further run, with no atom moved and the spins started along c. All the others leave it out.", "r²SCAN binds trivalent Yb too weakly, by about 0.6 eV for each Yb atom beyond its usual error, and divalent YbCl₂ by 0.4, in our tests against measurement. It also puts Yb's filled 4f levels too high, which narrows the gap of a compound of divalent Yb or closes it.", "Beside the open 4f shell of trivalent Ce, Eu or Yb, the gap in r²SCAN+U usually opens at the 4f levels, and was 4 to 8 times too narrow in our tests on five oxides.", "With a U, an order of the d orbitals can distort a crystal far more than it really does."], "caution": "Some of these results are doubtful; see the notes after them.", "structure": {"cell": {"a": 4.668, "b": 4.799, "c": 6.854, "alpha": 86.21, "beta": 88.85, "gamma": 68.21}, "sites": [["Yb", "1a", 0, 0, 0], ["Mn", "1b", 0, 0, 0.5], ["P", "2i", 0.3612, 0.3521, 0.2638], ["O", "2i", 0.236, 0.2353, 0.4452], ["O", "2i", 0.2452, 0.6979, 0.2617], ["O", "2i", 0.2754, 0.2638, 0.0708], ["O", "2i", 0.277, 0.7866, 0.7251]], "relaxed_in": "r²SCAN+U (U = 1.7 eV on Mn)", "starting_structure": "a calculated one from the Alexandria database"}, "values": {"magnetic_order": "antiferromagnetic", "kind_of_order_is_decided_in_this_method": true, "net_moment_μB_per_formula_unit": 0.0, "site_moments_μB": {"Yb": [0.91, -0.91], "Mn": [3.3, -3.3], "O2": [0.03, -0.03]}, "with_spin_orbit": {"sizes_of_spin_moments_μB": {"Yb": 0.84, "Mn": 3.3}}, "without_it_on_the_same_k_points": {"sizes_of_spin_moments_μB": {"Yb": 0.91, "Mn": 3.3}}, "list_of_orders": [{"order": "the ground state's order (spins opposed in half of the Mn–Mn pairs at 4.72 Å, none at 6.84 Å and none of the Mn–Yb pairs at 3.42 Å)", "energy_meV_per_magnetic_atom": -11.5}, {"order": "spins opposed in half of the Mn–Mn pairs at 4.72 Å, none at 6.84 Å and all of the Mn–Yb pairs at 3.42 Å", "energy_meV_per_magnetic_atom": -11.4}, {"order": "spins opposed in half of the Mn–Mn pairs at 4.72 Å, all at 6.84 Å and half of the Mn–Yb pairs at 3.42 Å", "energy_meV_per_magnetic_atom": -11.0}, {"order": "Mn opposed to Yb (spins opposed in none of the Mn–Mn pairs at 4.72 Å, none at 6.84 Å and all of the Mn–Yb pairs at 3.42 Å)", "energy_meV_per_magnetic_atom": -10.2}, {"order": "spins opposed in all of the Mn–Mn pairs at 4.72 Å, all at 6.84 Å and half of the Mn–Yb pairs at 3.42 Å", "energy_meV_per_magnetic_atom": -7.4}, {"order": "parallel spins", "energy_meV_per_magnetic_atom": 0}]}, "ground_state": {"method": "r²SCAN+U", "program": "dft", "energy_above_hull_meV_per_atom": 46}, "notes_on_the_results": {"notes": ["By their coarse meshes of k-points, the list's energies can be several meV off.", "The crystal's relaxation began in space group C2/m with 12 atoms in the primitive cell, and didn't keep that symmetry.", "Mn spins are parallel out to 4.67 Å, and opposed in all of the Mn–Mn pairs at 4.80 Å and in all at 5.31 Å. Yb spins are parallel out to 4.67 Å, and opposed in all of the Yb–Yb pairs at 4.80 Å and in all at 5.31 Å. The spins form alternating (010) layers, 4.4 Å apart.", "This is the lowest state found from nine collinear starts. The list's distances and energies, per Yb or Mn atom, are from rougher runs with fewer k-points, on the structure to which parallel spins first relaxed. With the two compared states relaxed and with the full k-points, this state lies 3.5 meV per Yb or Mn atom below parallel spins. The list leaves out further states, from −2.9 up. In the list, the state at 0 is a metal.", "Parallel spins gain 15.9 meV per Yb or Mn atom by a distortion that changes the crystal's symmetry, to which an opposed order led, and the comparison allows for that. Much of that gain may come from another filling of the f orbitals, and not from the atoms' moves.", "The electrons with a U may settle in several states, and this is the lowest that a search found in this cell. The orbitals with a U have less symmetry than the starting structure, and the atoms were free to follow."]}}